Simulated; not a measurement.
{"property": "XPS core-level shifts at a defect", "host": "Hf₀.₅Zr₀.₅O₂ in hafnia's polar orthorhombic form, with Hf and Zr in alternate (001) planes", "formula": "HfZrO4", "space_group": "Pc", "defect": "La on a site of Zr next to an interstitial H", "symbol": "La_Zr–H_i(-2)", "charge": -2, "series": ["Core-level shifts of the host's atoms around a guest on a site of Zr next to an interstitial H in Hf₀.₅Zr₀.₅O₂ in hafnia's polar orthorhombic form, with Hf and Zr in alternate (001) planes"], "method": "Every value is calculated by DFT, and not measured, in the plane-wave PAW program VASP 6.6.1. The cell has 144 sites, on a lattice from r²SCAN in our DFT code, with one mean-value k-point, a cutoff of 410 eV and the PAW files H, Hf_sv_GW, La, O and Zr_sv. The start is the lowest state of this charge in an earlier search of many sites, shapes and spins, in r²SCAN and HSE06. Its relaxation is in the meta-GGA r²SCAN, as a closed shell. That state's bonds, charges and core levels are used to choose at most three atoms, within 5.5 Å of the defect. On that structure, r²SCAN, the screened hybrid HSE06 and the GGA PBEsol give each one's binding energy as the difference of two total energies (ΔSCF), without and with a whole core hole. Its electron leaves the cell, the valence electrons relax, and the atoms and the other core electrons are held. The hole has no spin, and there is no spin–orbit coupling. Such an energy holds a constant of the PAW file, so only its shift is given, from a reference in the same supercell. Our own code aligns each cell with the perfect one by its far atoms' core levels, and takes out the potential of a charged defect's images, as Kumagai and Oba's point charges (Phys. Rev. B 89, 195205) in the crystal's calculated static permittivity. Bader charges are from critic2, with the smooth valence density summed in the whole density's basins, so they can differ from all-electron ones. The warm-ups start from neutral atoms' density, which in a charged cell draws a harmless warning from VASP's mixer (BRMIX).", "definitions": "A positive shift is to a higher binding energy. It's that between two peaks of one sample, with one Fermi level, in the limit of few defects. A defect that moves the Fermi level also moves all the peaks together, which isn't counted. A charged defect's own potential is counted, with no screening by free carriers or by a nearby defect of the other sign. The initial-state part is from the Kohn–Sham core level in the ground state, and the screening part is the rest, which is negative where the electrons screen the hole better than at the reference. The final state is the one that an SCF with a closed shell reached, and there are no satellites, widths or intensities. Few atoms lie beside a dilute defect, so a shift doesn't show that its peak could be seen. A small v is a vacancy.", "lab_check": "This method missed its lab check, whose mark was a mean miss of 25%. On 36 shifts of a host's atom with one or two known bonds changed, r²SCAN's mean miss was 0.63 eV, or 56% of the measured shifts' mean size (59% in HSE06 and 52% in PBEsol). Of the 34 that were measured at 0.3 eV or more, it gave 33 the right sign and 1 almost no shift, but it gave the smaller shift of Si–H in silicon the wrong sign. All are lines of O, C, Si, Ge or As, so no metal's line was checked, and none was measured at a lone defect in a bulk crystal. They are of the same bond at a surface, at an interface or in a film, where its strain, screening and charge differ. Our shift was too large in 13 of the 14 where our defect was charged (mostly O–H), and too small in 15 of the 22 where it was neutral. On 6 shifts between two forms of a guest, mostly in heavily doped or implanted samples, r²SCAN's mean miss was 2.55 eV (89%), with every sign right. Most of that miss is from two shifts in SiO₂ between forms of opposite charge, which it made about 2.5 times too large.", "known_error": "In our tests in r²SCAN, a cell about twice as large moved 35 shifts at 16 charged defects by a mean 0.02 eV (1.5% of their mean size) and at most 0.08, and 12 shifts at 6 neutral ones by a mean 0.04 eV (6%) and at most 0.15, at a deep defect in silicon. A cutoff of 600 eV with harder PAW files for the light elements moved 20 shifts by a mean 0.01 eV (0.7%). Like atoms' core levels in the perfect cells differ by up to 0.04 eV, and mostly by under 0.01, so a shift of under 0.1 eV means little. Searching 61 defects again, with three times the random moves, found a lower state at 7 of their 183 stable charges (4%).", "notes": ["H has no core level.", "La's own line isn't given, as charge that falls into its 4f shell splits that line.", "In our tests on a few gas molecules, this PAW file for Hf, with its frozen core, made Hf 4f shifts from the HfO₂ molecule's line about 0.3 eV (19%) larger than all-electron ΔSCF's in PySCF."], "lines": [{"line": "O 1s", "atom": "O6", "which": "the O whose bonds the defect changes most, or one of several such, which is on or near a site of its own, 2.3 Å from the nearest part of the defect", "neighbours_in_r²SCAN": "2 Hf at 2.05 to 2.28 Å, 1 Zr at 2.17 Å, 1 La at 2.32 Å and 2 O at 2.37 to 2.38 Å", "Bader_charge_in_r²SCAN_e": -1.32, "against": "the line of O on the same kind of site in the perfect crystal", "shift_eV": {"r²SCAN": -0.38, "HSE06": -0.36, "PBEsol": -0.32}, "shift_from_the_mean_line_of_all_its_sites_eV": {"r²SCAN": -0.6, "HSE06": -0.6, "PBEsol": -0.54}, "agreement_between_methods": "The three methods agree on the sign. They span 0.06 eV, or 17% of their mean size.", "parts_in_r²SCAN_eV": {"initial_state": -0.4, "screening": 0.02}, "alignment_and_images_included_in_r²SCAN_eV": -0.17, "reference_sites_in_r²SCAN": [{"share": 0.25, "neighbours": "2 Hf at 2.12 to 2.24 Å and 2 Zr at 2.15 to 2.26 Å", "Bader_charge_e": -1.34, "shift_from_the_mean_eV": 0.21}, {"share": 0.25, "neighbours": "2 Hf at 2.13 to 2.25 Å and 2 Zr at 2.13 to 2.26 Å", "Bader_charge_e": -1.34, "shift_from_the_mean_eV": 0.23}, {"share": 0.25, "neighbours": "2 Hf at 2.04 to 2.13 Å and 1 Zr at 2.17 Å", "Bader_charge_e": -1.32, "shift_from_the_mean_eV": -0.22}, {"is_this_atom's": true, "share": 0.25, "neighbours": "2 Zr at 2.04 to 2.16 Å and 1 Hf at 2.13 Å", "Bader_charge_e": -1.32, "shift_from_the_mean_eV": -0.22}]}, {"line": "Hf 4f", "atom": "Hf3", "which": "the Hf whose bonds the defect changes most, or one of several such, which is on or near a site of its own, 2.0 Å from the nearest part of the defect", "neighbours_in_r²SCAN": "7 O at 2.01 to 2.26 Å and 1 H at 2.04 Å", "Bader_charge_in_r²SCAN_e": 2.59, "against": "the line of Hf in the perfect crystal", "shift_eV": {"r²SCAN": -0.54, "HSE06": -0.57, "PBEsol": -0.53}, "agreement_between_methods": "The three methods agree on the sign. They span 0.04 eV, or 7% of their mean size.", "parts_in_r²SCAN_eV": {"initial_state": -0.42, "screening": -0.12}, "alignment_and_images_included_in_r²SCAN_eV": -0.16, "reference_sites_in_r²SCAN": [{"neighbours": "7 O at 2.04 to 2.25 Å", "Bader_charge_e": 2.66}]}, {"line": "Zr 3d", "atom": "Zr4", "which": "the Zr whose bonds the defect changes most, or one of several such, which is on or near a site of its own, 2.1 Å from the nearest part of the defect", "neighbours_in_r²SCAN": "7 O at 2.10 to 2.34 Å and 1 H at 2.12 Å", "Bader_charge_in_r²SCAN_e": 2.61, "against": "the line of Zr in the perfect crystal", "shift_eV": {"r²SCAN": -0.39, "HSE06": -0.41, "PBEsol": -0.4}, "agreement_between_methods": "The three methods agree on the sign. They span 0.02 eV, or 5% of their mean size.", "parts_in_r²SCAN_eV": {"initial_state": -0.23, "screening": -0.16}, "alignment_and_images_included_in_r²SCAN_eV": -0.16, "reference_sites_in_r²SCAN": [{"neighbours": "7 O at 2.04 to 2.26 Å", "Bader_charge_e": 2.67}]}], "structure_in_r²SCAN": {"shape": "One La lies on a 7-fold site of Zr, with 8 O at 2.31 to 3.03 Å and 1 H at 2.36 Å. One H lies between the sites, with 1 Hf at 2.04 Å, 1 Zr at 2.12 Å, 4 O at 2.21 to 2.31 Å and 1 La at 2.36 Å. Those two atoms are 2.36 Å apart. Of the host's other atoms, these have drawn together: Hf–O from 3.28 to 2.28 Å.", "largest_force_eV_per_Å": 0.03, "triplet_above_the_closed_shell_at_this_structure_and_k_point_eV": 4.27, "nearest_and_most_shifted_atoms": {"columns": "atom, x, y and z (Å from the defect's middle), Bader charge (e), and initial-state shift (eV; Hf 4f, O 1s and Zr 3d) from its own site in the perfect crystal, or for one of the defect's own atoms from its reference", "rows": ["La1 -0.175 -1.147 -0.202 +2.11 –", "H2 0.175 1.147 0.203 -0.55 –", "Hf3 0.060 1.419 2.225 +2.59 -0.42", "Zr4 2.236 1.376 -0.234 +2.61 -0.23", "O5 1.206 2.911 1.051 -1.34 -0.33", "O6 1.087 0.175 -1.624 -1.32 -0.40", "O7 1.797 0.315 1.571 -1.33 +0.02", "O8 -1.581 2.404 1.021 -1.34 -0.16", "O9 1.229 -2.430 1.114 -1.33 -0.48", "O10 -2.163 -0.245 -1.094 -1.31 -0.42", "O11 -0.902 -0.314 1.917 -1.30 -0.51", "O12 -1.432 -2.764 -1.591 -1.35 -0.55", "O13 -1.579 -2.738 1.105 -1.34 -0.43", "O14 1.422 -2.487 -1.580 -1.32 -0.49", "O15 -1.319 2.317 -1.592 -1.35 -0.24", "O16 1.245 2.744 -1.567 -1.35 -0.11", "O17 1.740 0.268 -3.896 -1.31 -0.44", "O18 3.984 -2.663 -1.526 -1.33 -0.45"]}, "primitive_cell_Å": ["0.0000 5.0511 0.0000", "-0.0077 0.0000 5.0781", "5.2654 0.0000 -0.0080"], "supercell_matrix": [[-2, 1, -1], [1, -2, -1], [-1, -2, 1]], "nearest_image_Å": 12.5}, "run_times": ["r²SCAN relaxation in VASP, with core levels and a triplet's single point (145 atoms): 1,264 s on 16 vCPUs (AMD EPYC).", "r²SCAN relaxation of the perfect cell in VASP, with core levels (144 atoms): 748 s on 16 vCPUs (AMD EPYC).", "r²SCAN single point in VASP, and its Bader charges in critic2, 2 runs (144 to 145 atoms): 243 to 326 s each on 16 vCPUs (AMD EPYC, Intel Xeon).", "r²SCAN single points without a core hole and with each, in VASP, from a semilocal warm-up, 4 runs (144 to 145 atoms): 438 to 1,455 s each on 16 vCPUs (AMD EPYC, Intel Xeon).", "HSE06 single point without a core hole, in VASP, from a semilocal warm-up, 2 runs (144 to 145 atoms): 1,276 to 2,188 s each on 16 vCPUs (AMD EPYC).", "HSE06 single point with a core hole, in VASP, from a semilocal warm-up, 9 runs (144 to 145 atoms): 953 to 1,470 s each on 16 vCPUs (AMD EPYC, Intel Xeon).", "PBEsol single points without a core hole and with each, in VASP, from a semilocal warm-up, 4 runs (144 to 145 atoms): 208 to 759 s each on 16 vCPUs (AMD EPYC).", "PBEsol single point without a core hole, in VASP, from a semilocal warm-up (144 atoms): 122 s on 16 vCPUs (AMD EPYC)."]}